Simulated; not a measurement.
{"formula": "LaCuZnAs2", "space_group": "P3m1", "property": "refractive index and optical absorption", "method": {"name": "r²SCAN by independent particles, moved to HSE06's gap, without excitons, local fields, phonons or spin–orbit coupling", "program": "dft", "known_error": "In our tests on 54 crystals with direct gaps over 1.2 eV, it missed the refractive index measured below the gap by 3% on average, while Abbe numbers were about a quarter too high, and absorption near the edge was often only half the measured."}, "notes": ["r²SCAN misplaces the f levels of La, so the transitions from or to them are unreliable.", "The onsets share the error of HSE06's gap. In our tests on 80 compounds of Cu or Ag, HSE06 missed the measured gap by 0.35 eV on average, and was usually too narrow."], "caution": "Some of these results are doubtful; see the notes after them.", "values": {"refractive_index_at_long_wavelengths": 3.92, "electronic_permittivity": 15.4, "refractive_index_at_589_nm": 4.21, "refractive_index_at_589_nm_by_polarisation": {"across c": 4.35, "along c": 3.95}, "birefringence_at_long_wavelengths": 0.107, "birefringence_at_589_nm": 0.406, "abbe_number": null, "onset_of_direct_absorption_at_1_per_μm_eV": 1.22, "onset_above_band_gap_eV": 0.76, "onset_of_direct_absorption_at_10_per_μm_eV": 1.57, "direct_absorption_at_589_nm_per_μm": 46, "efficiency_of_an_ideal_solar_cell_0.5_μm_thick_by_direct_absorption_percent": 7.2}, "structure": {"cell": {"a": 4.194, "c": 6.946}, "sites": [["La", "1a", 0, 0, 0], ["Cu", "1b", "1/3", "2/3", 0.3428], ["Zn", "1c", "2/3", "1/3", 0.6093], ["As", "1b", "1/3", "2/3", 0.7192], ["As", "1c", "2/3", "1/3", 0.2527]], "relaxed_in": "r²SCAN", "starting_structure": "a guess, made by putting other elements into another crystal's structure, and relaxing or resizing it with learned potentials"}, "ground_state": {"method": "r²SCAN", "program": "dft", "energy_above_hull_meV_per_atom": 2, "magnetic_order": "none"}, "notes_on_the_results": {"notes": ["Every transition is moved up by 0.35 eV, which makes the least direct gap 1.08 eV, as in HSE06. The band gap in HSE06 is 0.46 eV, and without phonons nothing is absorbed between the two.", "The transition across r²SCAN's least direct gap, at Γ, is weak: its Kane energy 2|p|²/m is 0.67 eV, as a mean over polarisations (1.0 across c and 0.00 along c). That is summed over the 2 transitions within about 0.03 eV of the lowest. The first transition at that point whose mean Kane energy is 1 eV or more lies 0.38 eV higher.", "Some polarisation reaches 1 per μm at 1.17 eV, and at 1.28 eV all of them do, a spread of 0.10 eV. By axis, it is first reached at 1.17 eV across c and 1.28 eV along c.", "Up to 8 eV, the mean ε₂, smoothed, has peaks of 18 at 2.0 eV, 17 at 3.2 eV and 13 at 4.2 eV.", "Light of 589 nm lies above the direct gap, so the index there is the real part of a complex one, which we haven't tested and which can change fast with the wavelength. The mean index doesn't rise from 656 nm to 486, where it is 4.82 and 3.61, so it has no Abbe number.", "Sunlight (AM1.5G) offers 66.8 mA/cm² above the band gap of 0.46 eV, of which a film 500 nm thick on a mirror, with no reflection at its front, absorbs 40.4 by direct transitions. With only the radiative loss of a perfect absorber with that gap, a film's efficiency would be 7.2%. With so indirect a gap a real film also absorbs with a phonon's help, as silicon does, and could be far more efficient.", "Spin–orbit coupling, which is left out, narrows the band gap by 0.05 eV, and may move the onsets by as much.", "The remaining notes are on the crystal's structure and ground state.", "In r²SCAN, a gap as narrow as this crystal's is often half the real one, or less."]}, "run_times": {"this_property": ["HSE06 single point with band energies (5 atoms, 196 k-points, bands at 3 k-points): 28 s on 16 vCPUs (AMD EPYC).", "r²SCAN single point with independent-particle optics, 2 runs (5 atoms, 375 k-points): 27 s (1 k-point for the optics, 20 empty bands) and 6.4 min (33 empty bands) on 4 vCPUs (AMD EPYC).", "Together these used 35 vCPU-minutes."]}}